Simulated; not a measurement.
{"formula": "LaZnGeBr", "space_group": "R-3m", "property": "band gap", "method": {"name": "HSE06, without phonons or spin–orbit coupling, but for the values that name the coupling", "program": "dft", "known_error": "In our tests on 27 semiconductors to which it gave under 1 eV, HSE06 missed the measured gap by 0.2 eV on average."}, "notes": ["Coordinates of k are in the reciprocal axes of the conventional cell."], "values": {"band_gap_eV": 0.82, "gap_type": "indirect", "valence_top_at": "Γ", "conduction_bottom_at": "zone-boundary point k = (0.5, 0, 0.5)", "least_direct_gap_eV": 1.32, "least_direct_gap_at": "zone-boundary point k = (0.5, 0, 0.5)", "band_gap_with_spin_orbit_eV": 0.79}, "structure": {"cell": {"a": 4.293, "c": 40.071}, "sites": [["La", "6c", 0, 0, 0.0828], ["Zn", "6c", 0, 0, 0.3091], ["Ge", "6c", 0, 0, 0.3741], ["Br", "6c", 0, 0, 0.2044]], "relaxed_in": "r²SCAN+rVV10", "starting_structure": "a calculated one from the Alexandria database"}, "ground_state": {"method": "r²SCAN+rVV10", "program": "dft", "energy_above_hull_meV_per_atom": 53, "band_gap_eV": 0.64, "magnetic_order": "none"}, "notes_on_the_results": {"notes": ["The gap with spin–orbit coupling is HSE06's, less the 0.03 eV that the coupling takes from the gap in r²SCAN on this structure."]}, "run_times": {"this_property": ["HSE06 single point with band energies (8 atoms, 100 k-points, bands at 3 k-points): 39 s on 16 vCPUs (Intel Xeon).", "r²SCAN single point, 2 runs (8 atoms): 9 s (64 k-points) and 9 s (196 k-points) on 4 vCPUs (Intel Xeon).", "r²SCAN single point with band energies, 2 runs (8 atoms, 98 k-points): 11 s (bands at 20 k-points) and 28 s (bands at 89 k-points) on 4 vCPUs (Intel Xeon).", "r²SCAN+SOC single point with band energies (8 atoms, 100 k-points, with a search for the band edges over many further k-points): 12 s on 16 vCPUs (Intel Xeon).", "Together these used 17 vCPU-minutes.", "Of these, the runs added for a study of the band edges with spin–orbit coupling (methods run: r²SCAN, r²SCAN+SOC) used 7.0 vCPU-minutes.", "A calculation may also rest on runs that weren't added for it."]}}